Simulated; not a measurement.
{"formula": "BaCr2H6", "space_group": "Cmmm", "property": "relaxed structure and formation energy", "method": {"name": "r²SCAN", "program": "dft", "known_error": "On compounds other than oxides and halides in our tests, it missed measured formation enthalpies by 0.06 eV per atom and volumes by 1.6% on average. Its competing phases and elements may have used any of our builds. Put on one zero, their energies agreed within 0.13 meV per atom in nine of ten, but about one magnetic run in fifty ended in another state."}, "notes": ["A learned potential took the relaxation's first steps, and DFT finished it. No distortion of lower symmetry was looked for, except any that an order of spins or orbitals brings, so the crystal may be unstable against one.", "The hull is built from a list of measured and predicted phases of these elements, in the same method. Most of those were relaxed by a learned potential and then loosely by DFT, which in a few left the potential's cell as it was.", "In our tests the cohesive energies of 22 transition metals missed by 0.4 eV per atom on average, and a compound carries its elements' errors in proportion.", "The formation energy leaves out zero-point energy, which matters with so much hydrogen.", "A label such as H1 counts that element's sites, in the structure's order.", "The formation energy is relative to bcc Ba, antiferromagnetic bcc Cr and H₂ molecules.", "Our list of phases has no other structure of this formula, so none was compared.", "Its gap is called direct or indirect in the zone of the magnetic cell, which is twice as large as the crystal's primitive cell and folds its bands.", "r²SCAN can choose the wrong magnetic order, or give one to a crystal that really has none.", "r²SCAN puts the magnetic metals Cr, Fe and Co too low in energy beside many of their compounds, so this crystal's energy above the hull may be too high."], "caution": "Some of these results are doubtful; see the notes after them.", "values": {"formation_energy_eV_per_atom": -0.283, "energy_above_hull_meV_per_atom": 16, "cohesive_energy_eV_per_atom": 2.84, "band_gap_eV": 0.29, "gap_is_direct": true, "least_direct_gap_eV": 0.29, "density_g_per_cm3": 3.88, "volume_Å3_per_atom": 11.75, "magnetic_order": "antiferromagnetic", "kind_of_order_is_decided_in_this_method": true, "net_moment_μB_per_formula_unit": 0.0, "dimensions_of_bonding": 3, "is_polar": false, "nearest_neighbours_Å": {"Cr–H": 1.79, "Ba–H": 2.8}, "neighbours": {"Ba": "12 H (4 at 2.80 and 8 at 2.84 Å)", "Cr": "6 H (2 at 1.79 and 4 at 1.83 Å) and 3 Cr (1 at 2.57 and 2 at 2.96 Å) [CrH₆ trigonal prism]", "H1": "2 Cr at 1.79 Å (92° apart) and 2 Ba at 2.80 Å", "H2": "2 Cr at 1.83 Å (108° apart) and 2 Ba at 2.84 Å"}, "shortest_distances_of_other_pairs_Å": {"Ba–Cr": 3.78}, "lowest_mixture_of_other_formulas": [{"formula": "BaCrH5", "space_group": "Pnma", "share_of_atoms": 0.778, "formation_energy_eV_per_atom": -0.383, "structure_is_by_analogy": true}, {"formula": "CrH2", "space_group": "I4/mmm", "share_of_atoms": 0.167, "formation_energy_eV_per_atom": -0.004, "structure_is_from": "the Materials Project"}, {"formula": "Cr", "share_of_atoms": 0.056}], "energy_above_that_mixture_meV_per_atom": 16}, "structure": {"cell": {"a": 4.967, "b": 8.351, "c": 5.1}, "sites": [["Ba", "2a", 0, 0, 0], ["Cr", "4j", 0, 0.3462, 0.5], ["H", "4l", 0, 0.5, 0.2548], ["H", "8m", 0.25, 0.25, 0.2894]], "relaxed_in": "r²SCAN", "before_relaxation": {"source": "a calculated one, made by putting other elements into a structure from the Materials Project or the Crystallography Open Database and relaxing it with the learned potential PET-OMat", "space_group": "P6/mmm", "cell": {"a": 4.783, "c": 5.203}, "sites": [["Ba", "1a", 0, 0, 0], ["Cr", "2d", "1/3", "2/3", 0.5], ["H", "6i", 0.5, 0, 0.2795]]}}, "notes_on_the_results": {"notes": ["The crystal's relaxation began in space group P6/mmm with 9 atoms in the primitive cell, and didn't keep that symmetry.", "Through its 12 H, Ba shares edges with 6 Ba and 12 Cr. Through its 6 H, Cr shares edges with 6 Ba and 3 Cr.", "The relaxed crystal is itself among the listed phases, one from our own calculations.", "Against the structure on which the magnetic orders were first compared, the lowest one's relaxation strains the crystal by up to 4.0% and shifts atoms by up to 0.11 Å.", "Calculated moments can open a gap as narrow as this crystal's in one that is really a metal, as r²SCAN's do in TaSe₂, though a real gap may also be wider."]}, "run_times": {"relaxation_and_ground_state": ["r²SCAN single point, 10 runs: from 6 s (9 atoms, 7×7×7 k-mesh, light settings) to 27 s (9 atoms, 10×10×10 k-mesh, spin-polarised) on 4 vCPUs (Intel Xeon), summing to 2.6 min.", "r²SCAN single point, 8 runs (18 atoms, spin-polarised): from 3 s (192 k-points, light settings) to 23 s (500 k-points) on 16 vCPUs, summing to 85 s.", "r²SCAN relaxation, 5 runs (spin-polarised): from 5 s (18 atoms, 256 k-points, 6 steps) to 15 s (18 atoms, 192 k-points, 8 steps) on 16 vCPUs, summing to 52 s.", "r²SCAN single point with band energies, 2 runs (18 atoms, 256 k-points, spin-polarised): 9 s (bands at 4 k-points) and 12 s (bands at 122 k-points) on 16 vCPUs (Intel Xeon).", "Together these used 53 vCPU-minutes."]}}